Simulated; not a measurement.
{"formula": "CaTi2O2(PO4)2", "space_group": "Fdd2", "property": "Bader charges", "method": {"name": "r²SCAN, with Bader's analysis of the density", "program": "our DFT code", "known_error": "In our tests on over 100 crystals, our DFT code's and VASP's mean charges of an element differed by 0.01 e in the median, and by about 0.3 e at most, in perchlorates, where our DFT code's match a calculation with all the electrons."}, "notes": ["Sites are numbered by element in the order of the structure's list, and are given only where an element's atoms differ by 0.05 e or more.", "A Bader charge is not an oxidation state: in a salt it's usually smaller, and in an alloy it also counts how the atoms share the space.", "Our own script averages the atoms' charges, and gives any maximum of the density on a bond between two like atoms of a non-metal or metalloid to those atoms.", "The remaining notes are on the crystal's structure and ground state.", "In a wide-gap oxide of Ti, V, Nb, Ta, Mo or W, the gap in r²SCAN is typically 0 to 15% below the measured edge of absorption, by our tests."], "structure": {"cell": {"a": 11.732, "b": 16.102, "c": 7.223}, "sites": [["Ca", "8a", 0, 0, 0], ["Ti", "16b", 0.1152, 0.1201, 0.6108], ["P", "16b", 0.0002, 0.2081, 0.9953], ["O", "16b", 0.0001, 0.4171, 0.9955], ["O", "16b", 0.0117, 0.15, 0.828], ["O", "16b", 0.0141, 0.3482, 0.6659], ["O", "16b", 0.1045, 0.2347, 0.4766], ["O", "16b", 0.1071, 0.2631, 0.0139]], "relaxed_in": "r²SCAN", "starting_structure": "a calculated one from the Materials Project"}, "values": {"mean_charges_e": {"Ca": 1.7, "Ti": 2.36, "P": 3.89, "O": -1.42}, "charges_of_unlike_sites_e": {"O1": -1.01, "O2": -1.52, "O3": -1.51, "O4": -1.53, "O5": -1.52}, "mean_basin_volumes_Å3": {"Ca": 12.5, "Ti": 7.1, "P": 2.7, "O": 13.8}}, "ground_state": {"method": "r²SCAN", "program": "our DFT code", "energy_above_hull_meV_per_atom": 44, "magnetic_order": "none"}, "run_times": {"this_property": ["Our DFT code, r²SCAN single point with Bader charges (30 atoms, 135 k-points): 29 s on 16 vCPUs (Intel Xeon)."]}}